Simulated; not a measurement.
{"material": "amorphous Zn₆₅Ge₂₅Ga₁₀ oxide", "nominal_atomic_percent": {"Ga": 4.35, "Ge": 10.87, "O": 56.52, "Zn": 28.26}, "how_its_cells_were_made": "The learned potential PET-MAD-S 1.6 cooled 6 melts of about 100 atoms (starting temperature 3100 to 3500 K) at 69 to 78 K/ps, with its pressure corrected to DFT's, to 45% of their starting temperature, and then to 300 K in a few ps. VASP, in r²SCAN+rVV10 without spin, then relaxed each glass's atoms and volume at 0 K. Springs kept the hot anions from pairing. So fast a quench leaves more disorder than a real glass has, and the composition may really crystallise or unmix.", "cell": "Number 5 of 6. One cell's values scatter about the glass's.", "atoms_in_the_cell": {"Ga": 4, "Ge": 11, "O": 57, "Zn": 29}, "structure": {"method": "A learned potential's quench, last relaxed in r²SCAN+rVV10 by our DFT code.", "cubic_cell_side_angstrom": 10.835, "positions_angstrom": {"Ga": [[0.94, 2.29, 3.64], [4.99, 1.56, 10.32], [0.39, 8.52, 6.81], [9.54, 7.85, 1.06]], "Ge": [[6.58, 8.17, 6.34], [4.65, 4.21, 4.61], [0.49, 6.87, 9.48], [0.67, 3.05, 6.5], [10.25, 2.42, 1.05], [6.43, 1.78, 7.57], [7.59, 9.66, 10.05], [7.86, 4.52, 4.83], [3.41, 6.64, 10.12], [2.81, 9.9, 10.42], [4.11, 9.55, 2.5]], "O": [[5.1, 6.26, 9.89], [8.73, 5.64, 3.88], [10.4, 9.49, 0.95], [8.04, 1.54, 6.78], [0.99, 4.01, 3.12], [4.91, 8.36, 6.79], [7.62, 9.57, 6.17], [5.87, 6.61, 2.09], [3.19, 6.3, 1.0], [6.16, 5.08, 5.12], [10.11, 1.41, 10.48], [5.45, 9.22, 1.44], [8.12, 0.21, 3.43], [9.84, 7.6, 6.02], [2.55, 1.5, 3.86], [0.28, 3.85, 0.49], [4.16, 0.0, 9.88], [10.16, 5.77, 8.8], [1.53, 10.72, 9.6], [4.34, 2.89, 5.64], [4.81, 0.04, 3.41], [6.39, 3.56, 7.76], [3.02, 10.31, 6.64], [4.04, 5.07, 7.48], [5.15, 0.81, 7.02], [0.47, 7.07, 0.39], [2.1, 2.09, 7.0], [6.59, 1.32, 9.3], [8.77, 4.54, 6.3], [7.2, 6.79, 7.25], [4.85, 3.67, 2.93], [8.92, 8.23, 2.89], [2.05, 5.99, 9.15], [6.5, 7.86, 4.57], [3.65, 5.65, 4.45], [10.75, 1.39, 2.38], [7.75, 0.01, 0.57], [10.64, 2.22, 5.16], [3.46, 8.36, 3.61], [0.02, 10.32, 6.72], [1.86, 7.57, 6.21], [8.5, 3.63, 9.6], [7.97, 8.1, 0.02], [3.16, 8.34, 9.72], [2.66, 9.58, 1.36], [6.25, 4.22, 0.56], [6.14, 9.13, 9.29], [0.3, 8.37, 8.68], [10.53, 2.89, 7.91], [5.39, 1.6, 1.29], [8.88, 10.2, 9.02], [1.25, 4.65, 6.1], [8.56, 2.87, 1.36], [9.09, 6.0, 1.28], [4.16, 2.96, 9.51], [7.55, 3.0, 4.03], [0.77, 6.72, 3.15]], "Zn": [[4.94, 7.02, 3.77], [8.99, 10.53, 7.14], [8.14, 4.71, 0.29], [8.59, 3.3, 7.72], [6.0, 7.67, 0.26], [9.42, 10.62, 2.06], [9.12, 6.28, 7.2], [1.68, 5.39, 4.29], [7.85, 9.29, 4.19], [2.48, 5.98, 7.03], [5.82, 5.47, 7.14], [5.58, 4.29, 9.57], [0.01, 5.24, 1.91], [6.49, 0.05, 2.07], [10.54, 10.32, 10.05], [3.5, 1.05, 5.6], [3.3, 8.71, 5.64], [10.04, 7.16, 4.2], [4.77, 9.96, 8.03], [4.06, 1.8, 2.76], [8.67, 1.58, 4.76], [1.56, 0.26, 7.64], [3.66, 3.17, 7.61], [4.78, 5.14, 1.49], [6.73, 2.99, 2.12], [1.89, 7.6, 1.87], [7.66, 6.64, 2.64], [10.5, 3.94, 9.51], [8.18, 1.77, 10.32]]}}, "density": {"method": "The volume that VASP's r²SCAN+rVV10 gave after the learned potential's quench.", "known_error": "It was 4% from the measured density (root mean square) in 45 oxide glasses and dense films.", "g_per_cm3": 5.07}, "thermal_conductivity": {"method": "Calculated by the harmonic theory of Allen and Feldman, in r²SCAN+rVV10 without spin, by our plane-wave PAW DFT code. That relaxed the cell's atoms again at its volume, to 0.003 eV/Å, and found its force constants by perturbation theory, at 500 eV and Γ. They were interpolated to 4×4×4 wavevectors, with the long-ranged forces of the Born charges. A mode's diffusivity sums its couplings to the others by the heat flux, and we gave that sum's delta function a Gaussian's standard deviation of 0.96 meV, which is four spacings of the lower half of the modes. The modes have Bose–Einstein statistics, and the structure is frozen at every temperature. Anharmonicity, the long free paths of sound waves, any electrons' heat and a film's interfaces are left out.", "known_error": "It usually reads low, and it failed its check on films. For about 55 bulk oxide glasses at room temperature, it gave a median 0.8 of the measured value, and 0.65 to 1.1 for eight in ten. About a quarter of those were measured as diffusivities, which we multiplied by our own heat capacities. For 19 oxide and nitride films the median was 0.8 too, but that range was 0.5 to 1.6, and it predicted the changes between one laboratory's films no better than assuming none. In–Zn and In–Ga–Zn oxides read 0.45 to 0.75, and no oxide of Hf or Zr could be checked. Other temperatures are nearly unchecked, and the cold values can be much lower still, as Si₃N₄'s was at 100 K.", "at_300_k_w_per_m_k": 0.693, "along_x_y_and_z_at_300_k_w_per_m_k": [0.697, 0.677, 0.705], "by_temperature_w_per_m_k": {"100 K": 0.434, "150 K": 0.547, "200 K": 0.617, "250 K": 0.662, "300 K": 0.693, "400 K": 0.731, "500 K": 0.751, "600 K": 0.763}}, "dielectric_response": {"method": "Perturbation theory in r²SCAN+rVV10 by our DFT code, on a shifted 2×2×2 mesh, with the ions' part from the harmonic modes at Γ. One soft mode can dominate that part in a cell.", "known_error": "These weren't themselves checked against measurements. In 356 oxide cells both constants were a median 2% above those of a method in VASP, whose static constant erred by about 25% against measured oxides. That one was 1.6 to 1.8 times too high for five of nine films with much La or Zr, and only 0.4 to 0.6 of the four highest measured constants, those of Nb₂O₅, SrTa₂O₆, LaLuO₃ and a bismuth borate.", "electronic_dielectric_constant": 3.65, "static_dielectric_constant": 11.2, "mean_born_charges_e": {"Ga": 2.81, "Ge": 3.19, "O": -1.9, "Zn": 2.14}}, "run_times": ["r²SCAN+rVV10 relaxation, perturbation theory with a field and Allen–Feldman sums in our DFT code (101 atoms): 674 s on 16 vCPUs (AMD EPYC)."]}